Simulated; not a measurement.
{"material": "amorphous Ge₃₃Sb₁₉Te₄₈", "family": "selector and phase-change alloys", "design": {"base": "Te", "second": "Ge", "second_percent": 33, "third": "Sb", "third_percent": 19, "fourth": null, "fourth_percent": 0}, "nominal_atomic_percent": {"Ge": 33.0, "Sb": 19.0, "Te": 48.0}, "method": "One cell of this glass, which learned potentials quenched from the melt and DFT then relaxed. One cell's values scatter about the glass's. The melts were cooled under a load, which was chosen to bring six trial glasses near their measured densities. So fast a quench leaves more disorder than a real glass has, and the composition may really crystallise or unmix. The cells were relaxed in r²SCAN+rVV10 at one k-point, without spin, first by VASP and then more tightly by our DFT code, which moved this cell's atoms by up to 0.04 Å. The density, the neighbours, the spectrum and HSE06's levels are our DFT code's, of the cells as it left them. The moduli, the formation energy and any dielectric constant are VASP's, of the cells as VASP had left them. A cell counts as relaxed if no force is over 0.15 eV/Å. A learned potential proposes how the ions follow a strain or a field, and directions in which it slides are pinned. That can leave one cell's modulus a fifth too high. The moduli are Voigt's averages, an upper bound. Neighbours are counted within 0.4 Å of the sum of their covalent radii but not across four-membered rings, and their means are over the atoms. The mean bond length averages each kind of bond's median. The formation energy is from the elements' crystals and molecules, whose runs had their own cutoff and k-meshes, with no correction. The electrons' responses are plain r²SCAN's. The spectrum is our DFT code's, of independent electrons on a 2×2×2 mesh, with the empty bands raised by HSE06's shift. Tauc's line is fitted where α is 100,000 to 400,000 per cm. The index is at 1550 nm, from that spectrum alone. The index leaves out the defects' absorption, below the Tauc gap or under 0.25 eV in r²SCAN. A nearly gapless cell's index can be a fifth from the others'. In plain r²SCAN this cell's gap is 0.43 eV at Γ, but 0.26 eV on the spectrum's mesh, so a gap at Γ overstates its band gap.", "check_against_measurements": {"summary": "Against measurements on chalcogenide films and glasses, this method's mean error, and its root-mean-square error in a change, were: density 3% low and 4% (32 cases, and 1 with no value); Young's modulus 14% low and 20% (32 cases); index 7% high and 11% (18 cases); dielectric constant κ 4% high and 24% (8 cases, and 2 with no value); Tauc gap 22% low and 29% (27 cases). Over amorphous materials of all sorts, they were 1% high and 2% for 50 bond lengths, and 1% high and 13% for 53 coordination numbers. Between like materials the Tauc gap did no better than predicting no change. There were too few cases to judge dielectric constant κ. No formation energy or thermal conductivity was compared. The check didn't have our DFT code's relaxation, spectra and levels, so the errors with those are untested.", "properties": {"density": {"bar": "met", "least_change_taken_as_resolved": "10%"}, "Young's modulus": {"bar": "missed, with an error in a change of 20%, against a bar of 13% and 44% for predicting no change", "least_change_taken_as_resolved": "22%"}, "refractive index": {"bar": "missed, with an error in a change of 11%, against a bar of 3.5% and 22% for predicting no change", "least_change_taken_as_resolved": "13%"}, "mean bond length": {"bar": "missed, with an error in a change of 2.7% among films, against a bar of 2% and 22% for predicting no change", "least_change_taken_as_resolved": "4%"}, "mean coordination number": {"bar": "missed, with an error in a change of 13% (15% among films), against a bar of 10% and 69% for predicting no change", "least_change_taken_as_resolved": "17%"}}, "failed": {"Tauc gap, between like materials": "an error in a change of 29%, against a bar of 9% and 24% for predicting no change"}}, "atoms_in_the_cell": {"Ge": 32, "Sb": 18, "Te": 46}, "density_g_per_cm3": 5.855, "youngs_modulus_gpa": null, "mean_coordination": 3.021, "mean_bond_length_angstrom": 2.82, "formation_energy_ev_per_atom": 0.05, "refractive_index": 5.661, "tauc_gap_ev": 0.404, "bulk_modulus_gpa": null, "shear_modulus_gpa": null, "hse06_gap_between_levels_at_gamma_ev": 0.628, "failures": ["It gave no response to a field. As VASP had left it, its gap in r²SCAN is under 0.25 eV on the spectrum's finer mesh, which is too narrow for a finite field, and its response is left out."], "structure_from_the_learned_potential": {"cubic_cell_side_angstrom": 14.298, "positions_angstrom": {"Ge": [[10.741, 6.281, 0.173], [0.823, 1.124, 12.803], [6.679, 1.234, 5.312], [0.122, 2.32, 9.216], [14.242, 9.209, 4.544], [11.221, 2.691, 1.552], [10.161, 10.905, 1.487], [2.815, 6.508, 3.958], [14.297, 13.438, 3.974], [11.317, 12.9, 12.897], [9.048, 1.248, 12.233], [5.376, 14.084, 12.378], [1.967, 6.162, 10.042], [1.845, 2.947, 2.174], [4.546, 9.827, 9.465], [2.453, 12.34, 7.012], [2.84, 13.13, 0.803], [5.882, 6.708, 10.641], [8.444, 12.733, 6.723], [1.819, 9.442, 0.4], [13.749, 10.246, 0.242], [2.368, 2.177, 5.784], [8.195, 2.643, 6.706], [13.984, 5.974, 6.775], [7.445, 8.088, 0.664], [1.949, 5.601, 0.118], [6.729, 8.812, 7.007], [13.137, 2.328, 5.686], [11.077, 13.3, 1.089], [4.326, 2.782, 9.467], [6.349, 12.946, 8.352], [13.555, 4.438, 14.141]], "Sb": [[9.834, 4.03, 5.105], [5.51, 2.403, 3.218], [7.173, 12.614, 13.732], [12.277, 5.409, 10.72], [14.291, 12.5, 10.563], [10.919, 13.852, 6.926], [8.393, 4.332, 10.221], [11.267, 8.86, 7.459], [8.947, 10.168, 6.11], [6.534, 4.35, 7.91], [6.579, 6.116, 3.932], [4.001, 12.648, 10.627], [13.357, 10.732, 6.772], [9.792, 2.008, 8.805], [4.829, 8.826, 1.145], [8.166, 10.358, 3.3], [1.973, 7.712, 12.616], [6.054, 4.062, 13.705]], "Te": [[9.896, 6.632, 9.673], [4.67, 8.59, 12.27], [12.92, 7.11, 12.915], [8.078, 6.341, 6.424], [11.916, 7.169, 5.347], [12.563, 0.607, 11.716], [4.941, 11.113, 6.93], [7.306, 9.324, 9.588], [2.021, 4.004, 8.157], [4.075, 7.229, 8.584], [11.878, 12.16, 4.687], [4.157, 4.588, 11.62], [2.453, 0.696, 10.064], [13.852, 7.34, 9.179], [13.772, 12.694, 1.089], [12.147, 5.131, 2.267], [7.849, 6.201, 13.173], [0.983, 7.39, 2.025], [1.416, 10.492, 8.81], [12.043, 9.11, 1.865], [3.872, 1.123, 14.027], [12.565, 10.628, 12.1], [0.272, 0.365, 6.679], [1.634, 7.784, 6.072], [8.251, 3.784, 2.741], [4.785, 8.517, 4.083], [5.17, 11.823, 1.5], [8.137, 0.722, 0.506], [0.604, 3.931, 4.443], [1.778, 11.41, 4.472], [4.506, 5.638, 1.234], [7.96, 13.523, 4.265], [13.947, 1.871, 1.026], [4.875, 0.575, 7.063], [11.126, 1.513, 4.241], [0.581, 3.616, 11.693], [10.958, 3.835, 13.181], [12.028, 3.624, 7.799], [8.913, 7.611, 2.838], [9.184, 12.913, 11.341], [2.202, 11.833, 12.645], [8.998, 9.716, 13.649], [4.584, 4.19, 5.223], [11.697, 12.039, 8.957], [2.876, 0.735, 3.405], [6.682, 1.382, 10.779]]}}, "structure_relaxed_by_dft": {"cubic_cell_side_angstrom": 14.334, "positions_angstrom": {"Ge": [[10.682, 6.277, 0.219], [0.714, 1.136, 13.082], [6.613, 1.29, 5.392], [0.166, 2.319, 9.076], [14.167, 9.012, 4.412], [11.099, 2.685, 1.583], [10.138, 11.148, 1.735], [2.776, 6.432, 3.905], [14.251, 13.406, 3.862], [11.355, 12.974, 12.883], [9.029, 1.059, 12.286], [5.321, 14.091, 12.233], [2.027, 6.156, 10.061], [1.792, 3.016, 2.136], [4.582, 9.945, 9.46], [2.493, 12.395, 7.002], [2.933, 13.058, 0.688], [5.94, 6.912, 10.75], [8.514, 12.8, 6.853], [1.773, 9.327, 0.554], [13.805, 10.345, 0.35], [2.37, 2.265, 5.735], [8.172, 2.703, 6.747], [14.073, 5.966, 6.836], [7.482, 8.244, 0.645], [2.447, 5.157, 13.711], [6.75, 8.801, 7.144], [13.133, 2.371, 5.751], [10.986, 13.525, 1.04], [4.211, 2.602, 9.272], [6.368, 12.988, 8.425], [13.521, 4.561, 0.014]], "Sb": [[9.801, 4.034, 5.075], [5.382, 2.371, 3.245], [6.959, 12.158, 13.244], [12.402, 5.466, 10.805], [0.047, 12.535, 10.558], [11.013, 13.889, 6.959], [8.514, 4.264, 10.276], [11.424, 8.826, 7.389], [9.004, 10.18, 6.232], [6.641, 4.486, 8.02], [6.51, 6.079, 3.823], [3.886, 12.789, 10.386], [13.465, 10.844, 6.748], [9.85, 1.994, 8.767], [4.813, 8.874, 1.14], [8.132, 10.378, 3.481], [1.964, 7.708, 12.668], [6.45, 4.252, 13.748]], "Te": [[10.051, 6.508, 9.571], [4.62, 8.751, 12.296], [12.784, 7.231, 12.988], [8.132, 6.389, 6.47], [11.999, 7.146, 5.244], [12.636, 0.667, 11.708], [4.983, 11.195, 6.874], [7.327, 9.466, 9.72], [2.044, 4.096, 8.089], [4.124, 7.333, 8.646], [11.811, 12.191, 4.7], [4.37, 4.654, 11.754], [2.288, 0.865, 10.343], [13.95, 7.406, 9.225], [13.879, 12.847, 1.15], [11.982, 5.113, 2.388], [7.967, 6.525, 13.032], [0.742, 7.501, 2.258], [1.442, 10.53, 8.839], [12.013, 9.296, 2.003], [3.986, 1.057, 14.081], [12.705, 10.7, 12.216], [0.283, 0.514, 6.893], [1.689, 7.701, 6.064], [8.183, 3.607, 2.742], [4.745, 8.459, 4.1], [5.332, 11.736, 1.393], [8.103, 14.288, 0.349], [0.537, 3.969, 4.441], [1.738, 11.452, 4.465], [4.75, 5.484, 1.307], [7.864, 13.57, 4.391], [13.86, 1.942, 1.135], [4.774, 0.579, 7.179], [11.112, 1.518, 4.338], [0.718, 3.702, 11.969], [11.021, 3.869, 13.29], [11.989, 3.738, 7.774], [8.846, 7.656, 2.879], [9.284, 12.896, 11.231], [2.325, 11.799, 12.559], [9.192, 9.898, 13.869], [4.534, 4.192, 5.29], [11.845, 11.929, 8.907], [2.771, 0.752, 3.41], [6.735, 1.443, 10.78]]}}, "structure_as_vasp_had_left_it": {"cubic_cell_side_angstrom": 14.352, "positions_angstrom": {"Ge": [[10.687, 6.284, 0.221], [0.722, 1.134, 13.095], [6.622, 1.284, 5.388], [0.157, 2.315, 9.08], [14.172, 9.03, 4.433], [11.122, 2.684, 1.588], [10.139, 11.171, 1.742], [2.77, 6.429, 3.903], [14.262, 13.434, 3.869], [11.37, 12.988, 12.903], [9.049, 1.063, 12.295], [5.338, 14.107, 12.255], [2.032, 6.165, 10.073], [1.8, 3.037, 2.121], [4.58, 9.952, 9.475], [2.499, 12.423, 7.018], [2.938, 13.083, 0.705], [5.959, 6.928, 10.756], [8.529, 12.817, 6.87], [1.771, 9.337, 0.548], [13.817, 10.362, 0.353], [2.37, 2.275, 5.739], [8.181, 2.703, 6.75], [14.089, 5.966, 6.844], [7.486, 8.258, 0.638], [2.464, 5.132, 13.718], [6.754, 8.81, 7.159], [13.149, 2.377, 5.752], [10.983, 13.552, 1.042], [4.215, 2.602, 9.275], [6.371, 13.004, 8.436], [13.542, 4.573, 0.01]], "Sb": [[9.816, 4.046, 5.082], [5.389, 2.369, 3.237], [6.976, 12.169, 13.266], [12.411, 5.473, 10.819], [0.049, 12.55, 10.582], [11.03, 13.915, 6.974], [8.513, 4.272, 10.291], [11.446, 8.844, 7.413], [9.02, 10.191, 6.248], [6.639, 4.484, 8.025], [6.516, 6.083, 3.816], [3.897, 12.799, 10.407], [13.489, 10.872, 6.76], [9.86, 1.991, 8.78], [4.815, 8.893, 1.145], [8.129, 10.39, 3.492], [1.958, 7.692, 12.689], [6.463, 4.255, 13.755]], "Te": [[10.061, 6.512, 9.567], [4.616, 8.748, 12.314], [12.8, 7.241, 13.006], [8.135, 6.395, 6.477], [12.008, 7.159, 5.257], [12.652, 0.666, 11.722], [4.991, 11.203, 6.882], [7.336, 9.474, 9.744], [2.046, 4.094, 8.095], [4.136, 7.339, 8.645], [11.822, 12.207, 4.707], [4.386, 4.649, 11.754], [2.292, 0.855, 10.354], [13.966, 7.417, 9.237], [13.907, 12.87, 1.147], [11.996, 5.12, 2.395], [7.98, 6.534, 13.04], [0.732, 7.524, 2.273], [1.442, 10.546, 8.855], [12.023, 9.32, 2.017], [3.99, 1.064, 14.094], [12.714, 10.708, 12.234], [0.286, 0.51, 6.894], [1.69, 7.707, 6.071], [8.194, 3.609, 2.748], [4.746, 8.465, 4.106], [5.348, 11.757, 1.408], [8.119, 14.312, 0.352], [0.541, 3.981, 4.435], [1.734, 11.478, 4.48], [4.767, 5.496, 1.305], [7.889, 13.582, 4.395], [13.882, 1.946, 1.134], [4.775, 0.573, 7.175], [11.117, 1.517, 4.344], [0.715, 3.706, 11.978], [11.038, 3.871, 13.305], [12.009, 3.737, 7.794], [8.853, 7.663, 2.876], [9.295, 12.908, 11.249], [2.327, 11.813, 12.585], [9.212, 9.909, 13.884], [4.541, 4.194, 5.29], [11.858, 11.949, 8.926], [2.772, 0.76, 3.399], [6.75, 1.44, 10.782]]}}, "notes_on_the_results": {"why_null": "Values of youngs_modulus_gpa, bulk_modulus_gpa and shear_modulus_gpa that aren't known to be sound are left out."}, "run_times": ["melt and quench on a learned NEP in LAMMPS, and an anneal on PET-MAD-S 1.6, 6 runs (96 to 104 atoms): 903 to 1,250 s each on 4 vCPUs (AMD EPYC, Intel Xeon).", "r²SCAN+rVV10 relaxation in our DFT code, 6 runs (96 to 104 atoms): 77 to 107 s each on 8 vCPUs (AMD EPYC).", "r²SCAN optical spectrum and HSE06 levels in our DFT code, 6 runs (96 to 104 atoms): 109 to 157 s each on 16 vCPUs (AMD EPYC)."]}